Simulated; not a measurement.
{"formula": "Li6Sb2S7", "space_group": "C2/m", "property": "Bader charges", "method": {"name": "r²SCAN, with Bader's analysis of the density", "program": "our DFT code", "known_error": "In our tests on over 100 crystals, our DFT code's and VASP's mean charges of an element differed by 0.01 e in the median, and by about 0.3 e at most, in perchlorates, where our DFT code's match a calculation with all the electrons."}, "notes": ["Sites are numbered by element in the order of the structure's list, and are given only where an element's atoms differ by 0.05 e or more.", "A Bader charge is not an oxidation state: in a salt it's usually smaller, and in an alloy it also counts how the atoms share the space.", "Our own script averages the atoms' charges, and gives any maximum of the density on a bond between two like atoms of a non-metal or metalloid to those atoms.", "Electrons between the atoms, as in an electride, count as an atom's unless the density has a maximum there.", "The values leave out spin–orbit coupling."], "structure": {"cell": {"a": 12.664, "b": 7.545, "c": 6.478, "beta": 109.83}, "sites": [["Li", "4i", 0.3493, 0, 0.2494], ["Li", "8j", 0.1406, 0.2197, 0.2733], ["Sb", "4i", 0.1275, 0, 0.7474], ["S", "2a", 0, 0, 0], ["S", "4e", 0.25, 0.25, 0], ["S", "4h", 0, 0.2398, 0.5], ["S", "4i", 0.2608, 0, 0.5425]], "relaxed_in": "r²SCAN", "starting_structure": "a calculated one from the Alexandria database"}, "values": {"mean_charges_e": {"Li": 0.9, "Sb": 1.52, "S": -1.2}, "charges_of_unlike_sites_e": {"S1": -1.16, "S2": -1.24, "S3": -1.1, "S4": -1.29}, "mean_basin_volumes_Å3": {"Li": 3.9, "Sb": 16.7, "S": 32.2}}, "ground_state": {"method": "r²SCAN", "program": "our DFT code", "energy_above_hull_meV_per_atom": 66, "magnetic_order": "none"}, "notes_on_the_results": {"notes": ["The basins leave out 3% of the cell, where the density is under 0.001 electrons per bohr³."]}, "run_times": {"this_property": ["Our DFT code, r²SCAN single point with Bader charges (15 atoms, 336 k-points): 15 s on 16 vCPUs (Intel Xeon)."]}}